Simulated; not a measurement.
{"formula": "Cd2OSe", "space_group": "Cmc2_1", "property": "relaxed structure and formation energy", "method": {"name": "r²SCAN", "program": "dft", "known_error": "On compounds other than oxides and halides in our tests, it missed measured formation enthalpies by 0.06 eV per atom and volumes by 1.6% on average. Its competing phases and elements may have used any of our builds. Put on one zero, their energies agreed within 0.13 meV per atom in nine of ten, but about one magnetic run in fifty ended in another state."}, "notes": ["A learned potential took the relaxation's first steps, and DFT finished it. No distortion of lower symmetry was looked for, except any that an order of spins or orbitals brings, so the crystal may be unstable against one.", "The hull is built from a list of measured and predicted phases of these elements, in the same method. Most of those were relaxed by a learned potential and then loosely by DFT, which in a few left the potential's cell as it was.", "A label such as Cd1 counts that element's sites, in the structure's order.", "The formation energy is relative to hcp Cd, O₂ molecules and trigonal Se."], "caution": "Some of these results are doubtful; see the notes after them.", "values": {"formation_energy_eV_per_atom": -0.902, "energy_above_hull_meV_per_atom": 109, "cohesive_energy_eV_per_atom": 2.78, "band_gap_eV": 0.0, "states_at_fermi_level_per_eV_per_atom": 0.007, "unenhanced_sommerfeld_coefficient_mJ_per_K2_per_mol_of_atoms": 0.017, "density_g_per_cm3": 6.53, "volume_Å3_per_atom": 20.34, "magnetic_order": "none", "dimensions_of_bonding": 3, "is_polar": true, "nearest_neighbours_Å": {"Cd–O": 2.15, "Cd–Se": 2.67}, "neighbours": {"Cd1": "2 O at 2.15 and 2.18 Å (125° apart) and 2 Se at 2.67 Å [CdO₂Se₂, with angles of 90, 105, 113 and 125°]", "Cd2": "2 O at 2.27 Å (112° apart) and 3 Se (1 at 2.70 and 2 at 2.89 Å) [CdO₂Se₃ square pyramid]", "O": "4 Cd (1 at 2.15, 1 at 2.18 and 2 at 2.27 Å)", "Se": "5 Cd (2 at 2.67, 1 at 2.70 and 2 at 2.89 Å)"}, "shortest_distances_of_other_pairs_Å": {"Cd–Cd": 3.52}, "lowest_mixture_of_other_formulas": [{"formula": "CdO", "space_group": "Fm-3m", "share_of_atoms": 0.5, "formation_energy_eV_per_atom": -1.257, "structure_is_from": "the Materials Project"}, {"formula": "CdSe", "space_group": "P6_3mc", "share_of_atoms": 0.5, "formation_energy_eV_per_atom": -0.765, "structure_is_from": "the Materials Project"}], "energy_above_that_mixture_meV_per_atom": 109}, "structure": {"cell": {"a": 3.766, "b": 13.794, "c": 6.265}, "sites": [["Cd", "4a", 0, 0.0579, 0], ["Cd", "4a", 0, 0.3334, 0.0806], ["O", "4a", 0, 0.081, 0.6556], ["Se", "4a", 0, 0.3227, 0.651]], "relaxed_in": "r²SCAN", "before_relaxation": {"source": "a calculated one from the Open Quantum Materials Database", "space_group": "Cmc2_1", "cell": {"a": 3.779, "b": 13.859, "c": 6.296}, "sites": [["Cd", "4a", 0, 0.0575, 0], ["Cd", "4a", 0, 0.331, 0.0773], ["O", "4a", 0, 0.0823, 0.6556], ["Se", "4a", 0, 0.3225, 0.6501]]}}, "notes_on_the_results": {"notes": ["The states at the Fermi level are averaged over about 0.1 eV. The mesh of k-points doesn't resolve so few, so they and the Sommerfeld coefficient are only rough.", "Through its 2 O and 2 Se, Cd1 shares an edge with 1 Cd, and corners with 12 Cd (Cd–O/Se–Cd 90 to 150°). Through its 2 O and 3 Se, Cd2 shares edges with 3 Cd, and corners with 12 Cd (Cd–O/Se–Cd 101 to 150°).", "Another structure of this formula, one from Alexandria in space group I-42d, lies 25 meV per atom below the crystal. That structure has a formation energy of −0.926 eV per atom and 21.5 Å³ per atom, and is listed with 8 atoms in its primitive cell. On its own mesh of k-points, that structure's gap is 0.3 eV in r²SCAN (a full calculation, which looks between those k-points, may find it up to 1 eV narrower, or closed).", "No lower state came from starting with parallel spins.", "It has no gap, as the valence and conduction bands overlap, by at least 0.06 eV.", "Its bands, in r²SCAN, touch or overlap only slightly, and that functional can close a real gap."]}, "run_times": {"relaxation_and_ground_state": ["The learned potential PET-MAD, first guess at the structure, which DFT may not use (8 atoms): 17 s on 4 vCPUs (AMD EPYC).", "r²SCAN single point, 5 runs (8 atoms): from 16 s (240 k-points, light settings) to 38 s (600 k-points) on 4 vCPUs (AMD EPYC), summing to 2.0 min.", "r²SCAN relaxation (8 atoms, 240 k-points, 5 steps): 10 s on 16 vCPUs (AMD EPYC).", "r²SCAN single point with band energies, 2 runs (8 atoms, 360 k-points): 17 s (bands at 235 k-points) and 36 s (bands at 770 k-points) on 16 vCPUs (AMD EPYC).", "r²SCAN single point with band energies (8 atoms, 360 k-points, bands at 8 k-points): 32 s on 4 vCPUs (AMD EPYC).", "Together these used 28 vCPU-minutes."]}}